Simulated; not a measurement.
{"formula": "Nb4Rh5Ga", "space_group": "Pmmm", "property": "electric field gradients and quadrupole couplings", "method": {"name": "r²SCAN", "program": "dft", "known_error": "In our tests on 74 crystals, 83 quadrupole couplings of various elements lay typically 10% from the measured ones, and within 25% four times in five, though small ones can be far off."}, "notes": ["The gradients are for atoms at rest. Vzz is the tensor's principal value of largest size. A coupling is the size of eQVzz/h, for the isotope's tabulated quadrupole moment Q (Stone, IAEA, INDC(NDS)-0833, 2021). A site's number counts its element's sites in the structure's order."], "caution": "Some of these results are doubtful; see the notes after them.", "structure": {"cell": {"a": 2.85, "b": 3.775, "c": 14.246}, "sites": [["Nb", "2q", 0, 0, 0.0982], ["Nb", "2q", 0, 0, 0.302], ["Rh", "1f", 0.5, 0.5, 0], ["Rh", "2t", 0.5, 0.5, 0.2018], ["Rh", "2t", 0.5, 0.5, 0.4048], ["Ga", "1c", 0, 0, 0.5]], "relaxed_in": "r²SCAN", "starting_structure": "a calculated one from the Alexandria database"}, "values": {"sites": {"Nb1": {"Vzz_1e21_V_per_m2": -1.29, "asymmetry": 0.2, "isotope": "93Nb", "quadrupole_coupling_size_MHz": 10.0, "highest_NQR_line_MHz": 1.66}, "Nb2": {"Vzz_1e21_V_per_m2": -2.24, "asymmetry": 0.06, "isotope": "93Nb", "quadrupole_coupling_size_MHz": 17.3, "highest_NQR_line_MHz": 2.88}, "Rh1": {"Vzz_1e21_V_per_m2": 2.05, "asymmetry": 0.93}, "Rh2": {"Vzz_1e21_V_per_m2": 3.6, "asymmetry": 0.34}, "Rh3": {"Vzz_1e21_V_per_m2": 7.19, "asymmetry": 0.08}, "Ga": {"Vzz_1e21_V_per_m2": 6.24, "asymmetry": 0.44, "Vzz_axis": "along a (towards a neighbouring Ga)", "isotope": "69Ga", "quadrupole_coupling_size_MHz": 25.8, "highest_NQR_line_MHz": 13.3}}}, "ground_state": {"method": "r²SCAN", "program": "dft", "energy_above_hull_meV_per_atom": 63, "magnetic_order": "none"}, "notes_on_the_results": {"notes": ["By Löwdin's projections, Ga's p orbital along the axis of Vzz holds 0.67 electrons, and the two across it 0.82 each on average. These counts move charge from anions to cations, so they compare only between sites with like neighbours, and to about 0.03 electron. In our tests an imbalance of under 0.2 electron followed the gradient poorly.", "At Nb1, Nb2, Rh1, Rh2 and Rh3, a coarser mesh of k-points may change the gradient by up to a quarter, or by 0.04 × 10²¹ V/m² where it is small.", "Where the asymmetry is near 1, Vzz's sign and axis say little."]}, "run_times": {"this_property": ["r²SCAN single point with electric field gradients, 2 runs (10 atoms): 18 s (1,152 k-points) and 30 s (2,400 k-points) on 16 vCPUs (AMD EPYC).", "r²SCAN single point (10 atoms, 594 k-points): 51 s on 4 vCPUs (AMD EPYC).", "Together these used 16 vCPU-minutes."]}}